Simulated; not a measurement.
{"material": "amorphous La₅₇Y₄₃ oxynitride with 30% N", "family": "amorphous high-κ oxides", "design": {"base": "La", "second": "Y", "second_percent": 43, "third": null, "third_percent": 0, "fourth": null, "fourth_percent": 0, "nitrogen": 30}, "nominal_atomic_percent": {"La": 24.74, "N": 16.98, "O": 39.62, "Y": 18.66}, "method": "One cell of this glass, which learned potentials quenched from the melt and DFT then relaxed. One cell's values scatter about the glass's. Springs kept the hot anions from pairing. So fast a quench leaves more disorder than a real glass has, and the composition may really crystallise or unmix. VASP then calculated the cells in r²SCAN+rVV10 at one k-point, without spin. A cell counts as relaxed if no force is over 0.15 eV/Å. A learned potential proposes how the ions follow a strain or a field, and directions in which it slides are pinned. That can leave one cell's modulus a fifth too high. The moduli are Voigt's averages, an upper bound. Neighbours are counted within 1.32 times the cation's usual distance to its three nearest anions, and their means are over the cations. The mean bond length averages each kind of bond's median. The formation energy is from the elements' crystals and molecules, whose runs had their own cutoff and k-meshes, with no correction. The electrons' responses are plain r²SCAN's. The spectrum is of independent electrons on a finer mesh, with the empty bands raised by HSE06's shift. Tauc's line is fitted where α is 30,000 to 200,000 per cm, and no gap is given where it ends well below the cells' lowest transitions. The index is at 633 nm, from ε∞ in a finite field, with that spectrum's dispersion.", "check_against_measurements": {"summary": "Against measurements on dense films and bulk glasses of oxides and oxynitrides, this method's mean error, and its root-mean-square error in a change, were: density 1% low and 5% (45 cases); Young's modulus 18% low and 21% (29 cases); index 1% high and 3% (34 cases); dielectric constant κ 3% low and 37% (76 cases); Tauc gap 13% low and 23% (31 cases, and 1 with no value). Over amorphous materials of all sorts, they were 1% high and 2% for 50 bond lengths, and 1% high and 13% for 53 coordination numbers. No formation energy or thermal conductivity was compared.", "properties": {"density": {"bar": "met", "least_change_taken_as_resolved": "12%"}, "Young's modulus": {"bar": "missed, with an error in a change of 21% (23% among films), against a bar of 11% and 64% for predicting no change", "least_change_taken_as_resolved": "26%"}, "refractive index": {"bar": "missed, with an error in a change of 4.1% among films, against a bar of 3.5% and 19% for predicting no change", "least_change_taken_as_resolved": "7%"}, "dielectric constant κ": {"bar": "missed, with an error in a change of 37% (45% among films), against a bar of 15% and 90% for predicting no change", "least_change_taken_as_resolved": "57%"}, "Tauc gap": {"bar": "missed, with an error in a change of 23%, against a bar of 9% and 39% for predicting no change", "least_change_taken_as_resolved": "26%"}, "mean bond length": {"bar": "missed, with an error in a change of 2.7% among films, against a bar of 2% and 22% for predicting no change", "least_change_taken_as_resolved": "4%"}, "mean coordination number": {"bar": "missed, with an error in a change of 13% (15% among films), against a bar of 10% and 69% for predicting no change", "least_change_taken_as_resolved": "17%"}}}, "known_limit": "In the comparison with measurements, five of nine films with much La or Zr had a calculated κ of 1.6 to 1.8 times the measured one, though two of LaLuO₃ had a third too little. So a rise in κ that comes from adding either may not be real.", "atoms_in_the_cell": {"La": 24, "N": 16, "O": 39, "Y": 18}, "density_g_per_cm3": 5.676, "youngs_modulus_gpa": 63.948, "mean_coordination": 5.667, "mean_bond_length_angstrom": 2.388, "formation_energy_ev_per_atom": -2.952, "static_dielectric_constant": 26.247, "refractive_index": 2.287, "tauc_gap_ev": 3.102, "bulk_modulus_gpa": 60.171, "shear_modulus_gpa": 24.17, "electronic_dielectric_constant": 4.897, "hse06_gap_between_levels_at_gamma_ev": 2.997, "failures": [], "structure_from_the_learned_potential": {"cubic_cell_side_angstrom": 11.954, "positions_angstrom": {"La": [[1.172, 10.213, 9.175], [2.338, 4.803, 1.458], [5.143, 7.203, 4.546], [7.531, 8.201, 9.842], [10.521, 8.133, 0.771], [6.822, 10.009, 2.987], [8.434, 5.514, 3.758], [1.798, 3.912, 9.111], [4.864, 10.005, 8.365], [5.265, 4.068, 10.432], [1.617, 6.962, 10.827], [6.489, 1.258, 8.553], [5.662, 6.64, 0.689], [3.941, 9.555, 11.915], [5.123, 6.24, 8.024], [10.993, 7.084, 8.178], [10.884, 1.844, 8.495], [9.252, 11.059, 10.189], [8.419, 11.046, 6.703], [9.391, 1.872, 4.298], [10.724, 4.964, 11.933], [11.802, 1.931, 11.916], [8.561, 4.514, 9.195], [3.301, 1.104, 10.82]], "N": [[6.633, 3.627, 8.366], [3.697, 5.79, 3.3], [0.945, 4.373, 11.468], [7.674, 0.283, 2.817], [7.909, 9.451, 4.963], [1.79, 1.081, 1.262], [0.802, 6.757, 1.811], [2.075, 0.506, 4.827], [10.83, 1.525, 2.333], [3.686, 6.483, 6.37], [6.886, 5.873, 5.801], [1.089, 7.905, 8.625], [9.196, 8.6, 8.107], [7.079, 5.834, 10.462], [10.814, 9.896, 2.236], [4.558, 3.137, 5.195]], "O": [[11.0, 6.77, 10.592], [5.199, 8.546, 10.284], [8.299, 0.27, 11.829], [3.165, 8.681, 4.591], [10.105, 11.44, 5.16], [2.687, 9.951, 7.266], [2.614, 10.128, 1.983], [10.907, 4.485, 7.992], [1.292, 9.32, 11.462], [6.497, 5.886, 2.648], [11.144, 11.628, 11.613], [3.438, 5.431, 9.704], [7.306, 3.295, 3.964], [7.481, 1.318, 6.072], [9.924, 7.157, 4.865], [0.748, 6.072, 5.555], [7.006, 10.839, 8.893], [3.657, 2.438, 8.872], [3.351, 7.177, 0.465], [8.761, 9.181, 11.607], [3.333, 10.976, 10.003], [4.766, 0.092, 6.784], [9.882, 6.164, 1.939], [6.201, 8.221, 7.566], [11.219, 1.889, 6.087], [4.791, 11.641, 0.617], [10.002, 3.179, 10.584], [1.149, 4.027, 3.523], [5.021, 11.21, 3.885], [8.85, 0.925, 8.641], [10.286, 4.158, 4.379], [1.777, 3.458, 6.738], [4.73, 4.407, 0.785], [5.656, 1.793, 10.818], [5.109, 1.855, 2.42], [0.253, 9.445, 5.554], [11.473, 11.539, 8.102], [1.033, 1.728, 9.863], [5.216, 8.534, 2.034]], "Y": [[3.423, 10.737, 5.33], [0.707, 10.753, 1.129], [3.335, 1.864, 6.543], [6.561, 3.705, 6.091], [11.701, 4.053, 6.048], [11.638, 5.945, 3.546], [6.092, 1.129, 4.337], [2.79, 4.841, 5.153], [10.367, 9.312, 4.374], [0.867, 1.856, 3.287], [2.652, 7.915, 2.533], [0.142, 11.617, 5.982], [1.884, 7.951, 6.355], [9.591, 11.77, 1.613], [5.295, 4.02, 2.971], [6.491, 1.025, 0.806], [8.068, 7.731, 6.333], [3.566, 0.188, 2.37]]}}, "structure_relaxed_by_dft": {"cubic_cell_side_angstrom": 11.915, "positions_angstrom": {"La": [[1.066, 10.335, 9.21], [2.448, 4.768, 1.419], [5.186, 7.235, 4.657], [7.325, 8.215, 9.871], [10.311, 8.09, 0.659], [6.807, 9.979, 2.947], [8.493, 5.515, 3.861], [1.707, 3.853, 9.104], [4.736, 10.038, 8.218], [5.233, 4.091, 10.386], [1.682, 7.018, 10.765], [6.441, 1.25, 8.616], [5.732, 6.615, 0.781], [3.946, 9.554, 11.826], [4.972, 6.356, 8.104], [10.981, 7.025, 8.17], [10.791, 1.814, 8.4], [9.112, 10.981, 10.123], [8.477, 11.107, 6.635], [9.37, 1.835, 4.204], [10.889, 4.879, 0.117], [11.714, 1.775, 11.788], [8.577, 4.611, 9.285], [3.263, 1.143, 10.834]], "N": [[6.71, 3.602, 8.453], [3.771, 5.802, 3.331], [1.036, 4.036, 11.496], [7.668, 0.31, 2.808], [7.923, 9.43, 4.937], [1.77, 0.992, 1.191], [0.9, 6.623, 1.71], [2.072, 0.522, 4.659], [10.804, 1.417, 2.229], [3.645, 6.529, 6.397], [6.95, 5.85, 5.863], [1.066, 7.993, 8.591], [9.101, 8.41, 8.31], [7.022, 5.88, 10.512], [10.72, 9.757, 2.166], [4.607, 3.173, 5.287]], "O": [[11.081, 6.607, 10.576], [4.906, 8.417, 9.99], [8.263, 0.343, 11.756], [3.186, 8.668, 4.601], [10.121, 11.38, 5.064], [2.39, 10.243, 7.148], [2.625, 10.073, 1.978], [10.919, 4.408, 7.94], [1.415, 9.325, 11.412], [6.57, 5.926, 2.75], [11.097, 11.362, 11.468], [3.314, 5.401, 9.69], [7.334, 3.296, 4.019], [7.544, 1.311, 6.055], [9.904, 7.118, 5.022], [0.79, 6.077, 5.516], [6.863, 10.774, 8.934], [3.632, 2.438, 8.823], [3.428, 7.147, 0.447], [8.429, 9.17, 11.75], [3.334, 11.014, 9.935], [4.788, 0.136, 6.652], [9.898, 6.229, 2.003], [6.059, 8.286, 7.371], [11.2, 1.855, 6.022], [4.803, 11.635, 0.616], [10.011, 3.236, 10.585], [1.223, 4.028, 3.49], [5.032, 11.174, 3.847], [8.764, 0.889, 8.667], [10.358, 4.1, 4.247], [1.782, 3.455, 6.708], [4.886, 4.381, 0.826], [5.613, 1.844, 10.821], [5.073, 1.882, 2.48], [0.25, 9.375, 5.384], [11.207, 11.412, 7.975], [0.961, 1.508, 9.686], [5.172, 8.55, 2.019]], "Y": [[3.388, 10.741, 5.235], [0.697, 10.645, 1.16], [3.329, 1.886, 6.565], [6.615, 3.709, 6.181], [11.7, 4.017, 5.975], [11.691, 5.941, 3.497], [6.044, 1.128, 4.396], [2.813, 4.869, 5.153], [10.281, 9.243, 4.317], [0.856, 1.864, 3.189], [2.758, 7.869, 2.516], [0.201, 11.511, 5.927], [1.817, 7.994, 6.325], [9.509, 11.654, 1.554], [5.364, 4.043, 3.046], [6.472, 1.099, 0.838], [8.035, 7.75, 6.404], [3.549, 0.192, 2.359]]}}, "run_times": ["melt and quench on the learned potential PET-MAD-S 1.6 (with VASP's single points, to correct its pressure), 6 runs (97 to 99 atoms): 7,526 to 13,697 s each on 4 vCPUs (AMD EPYC).", "r²SCAN+rVV10 relaxation in VASP, 5 runs (97 to 99 atoms): 767 to 2,801 s each on 16 vCPUs (AMD EPYC).", "r²SCAN response to a field in VASP, 3 runs (97 to 99 atoms): 4,538 to 4,787 s each on 16 vCPUs (AMD EPYC).", "r²SCAN response to a field in VASP (again, by damped steps, as the Born charges had missed their sum rule) (99 atoms): 3,650 s on 16 vCPUs (Intel Xeon).", "r²SCAN+rVV10 force constants in VASP, 3 runs (97 to 99 atoms): 1,084 to 1,305 s each on 16 vCPUs (AMD EPYC).", "r²SCAN+rVV10 elastic constants in VASP, 5 runs (97 to 99 atoms): 1,630 to 2,642 s each on 16 vCPUs (AMD EPYC, Intel Xeon).", "HSE06 levels in VASP, 3 runs (97 to 99 atoms): 553 to 668 s each on 16 vCPUs (AMD EPYC).", "r²SCAN optical spectrum in VASP, 3 runs (97 to 99 atoms): 1,195 to 1,655 s each on 16 vCPUs (AMD EPYC, Intel Xeon)."]}